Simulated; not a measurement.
{"material": "amorphous Al₅₆Si₃₀La₁₄ oxide", "nominal_atomic_percent": {"Al": 21.13, "La": 5.28, "O": 62.26, "Si": 11.32}, "how_its_cells_were_made": "The learned potential PET-MAD-S 1.6 cooled 6 melts of about 98 atoms (starting temperature 3600 to 4200 K) at 79 to 92 K/ps, with its pressure corrected to DFT's, to 45% of their starting temperature, and then to 300 K in a few ps. VASP, in r²SCAN+rVV10 without spin, then relaxed each glass's atoms and volume at 0 K. Springs kept the hot anions from pairing. So fast a quench leaves more disorder than a real glass has, and the composition may really crystallise or unmix.", "cell": "Number 5 of 6. One cell's values scatter about the glass's.", "atoms_in_the_cell": {"Al": 21, "La": 5, "O": 61, "Si": 11}, "structure": {"method": "A learned potential's quench, last relaxed in r²SCAN+rVV10 by our DFT code.", "cubic_cell_side_angstrom": 10.589, "positions_angstrom": {"Al": [[7.57, 9.19, 7.24], [10.05, 0.02, 8.2], [4.36, 3.28, 4.86], [4.66, 7.07, 8.0], [1.78, 4.36, 0.5], [8.17, 6.73, 5.07], [7.44, 3.61, 5.89], [9.71, 7.81, 7.75], [8.43, 9.37, 10.29], [4.0, 3.65, 7.81], [0.87, 2.66, 7.12], [4.15, 0.91, 7.17], [8.99, 4.91, 7.66], [0.39, 3.54, 3.36], [2.58, 6.85, 9.76], [3.1, 2.62, 2.52], [5.17, 5.78, 5.66], [5.57, 8.49, 5.12], [2.8, 0.71, 4.35], [7.55, 0.4, 4.64], [1.2, 5.19, 7.76]], "La": [[7.0, 2.83, 2.67], [4.97, 10.41, 1.66], [2.24, 8.71, 6.39], [7.36, 1.92, 9.2], [0.26, 0.27, 1.35]], "O": [[4.74, 2.96, 3.12], [5.21, 3.51, 9.17], [2.27, 3.79, 7.14], [1.78, 6.27, 6.35], [3.3, 2.01, 8.57], [2.89, 10.34, 7.98], [4.41, 9.47, 10.24], [4.5, 7.56, 6.18], [5.95, 8.46, 8.19], [8.46, 5.15, 5.87], [8.48, 8.45, 8.82], [8.72, 8.97, 1.38], [6.71, 9.72, 5.67], [2.06, 6.04, 1.2], [5.72, 2.0, 0.62], [10.34, 6.26, 7.91], [9.48, 3.98, 2.53], [0.1, 1.76, 3.35], [8.55, 7.89, 6.38], [2.58, 7.0, 4.02], [7.63, 2.16, 4.93], [0.93, 4.77, 4.45], [0.28, 7.95, 2.27], [1.35, 8.0, 10.38], [9.22, 10.48, 4.51], [1.66, 3.56, 2.18], [4.69, 6.69, 2.17], [8.39, 0.2, 7.58], [0.79, 1.28, 8.29], [4.38, 6.55, 10.06], [6.7, 0.51, 3.09], [4.61, 8.76, 3.67], [1.28, 10.41, 4.62], [8.06, 5.74, 8.93], [0.03, 1.79, 5.9], [9.69, 10.54, 9.94], [0.15, 3.78, 0.1], [3.31, 3.22, 0.59], [3.03, 7.59, 8.27], [6.85, 10.13, 10.18], [9.27, 6.5, 0.78], [5.46, 4.56, 0.98], [8.7, 7.08, 3.43], [3.03, 0.8, 2.57], [10.45, 3.91, 7.71], [2.76, 8.47, 1.93], [3.84, 0.05, 5.6], [5.55, 0.42, 8.19], [1.95, 0.6, 10.54], [6.78, 6.68, 0.5], [7.82, 3.42, 7.58], [8.91, 1.96, 0.94], [4.62, 2.54, 6.49], [6.42, 6.9, 4.92], [2.75, 2.46, 4.45], [4.8, 5.37, 7.39], [5.99, 4.25, 5.11], [8.07, 4.24, 0.39], [2.03, 5.2, 9.38], [0.19, 9.17, 7.51], [3.68, 4.98, 4.92]], "Si": [[2.25, 0.85, 9.0], [9.44, 3.49, 0.97], [2.17, 5.64, 4.93], [5.57, 9.72, 9.21], [1.51, 7.56, 1.31], [8.06, 5.83, 10.5], [4.85, 3.29, 0.12], [9.28, 7.58, 2.04], [5.27, 6.15, 0.76], [3.66, 7.63, 2.99], [10.53, 0.79, 4.67]]}}, "density": {"method": "The volume that VASP's r²SCAN+rVV10 gave after the learned potential's quench.", "known_error": "It was 4% from the measured density (root mean square) in 45 oxide glasses and dense films.", "g_per_cm3": 3.56}, "thermal_conductivity": {"method": "Calculated by the harmonic theory of Allen and Feldman, in r²SCAN+rVV10 without spin, by our plane-wave PAW DFT code. That relaxed the cell's atoms again at its volume, to 0.003 eV/Å, and found its force constants by perturbation theory, at 500 eV and Γ. They were interpolated to 4×4×4 wavevectors, with the long-ranged forces of the Born charges. A mode's diffusivity sums its couplings to the others by the heat flux, and we gave that sum's delta function a Gaussian's standard deviation of 1.5 meV, which is four spacings of the lower half of the modes. The modes have Bose–Einstein statistics, and the structure is frozen at every temperature. Anharmonicity, the long free paths of sound waves, any electrons' heat and a film's interfaces are left out.", "known_error": "It usually reads low, and it failed its check on films. For about 55 bulk oxide glasses at room temperature, it gave a median 0.8 of the measured value, and 0.65 to 1.1 for eight in ten. About a quarter of those were measured as diffusivities, which we multiplied by our own heat capacities. For 19 oxide and nitride films the median was 0.8 too, but that range was 0.5 to 1.6, and it predicted the changes between one laboratory's films no better than assuming none. In–Zn and In–Ga–Zn oxides read 0.45 to 0.75, and no oxide of Hf or Zr could be checked. Other temperatures are nearly unchecked, and the cold values can be much lower still, as Si₃N₄'s was at 100 K.", "at_300_k_w_per_m_k": 0.958, "along_x_y_and_z_at_300_k_w_per_m_k": [1.05, 0.847, 0.979], "by_temperature_w_per_m_k": {"100 K": 0.418, "150 K": 0.617, "200 K": 0.766, "250 K": 0.877, "300 K": 0.958, "400 K": 1.07, "500 K": 1.13, "600 K": 1.17}}, "dielectric_response": {"method": "Perturbation theory in r²SCAN+rVV10 by our DFT code, on a shifted 2×2×2 mesh, with the ions' part from the harmonic modes at Γ. One soft mode can dominate that part in a cell.", "known_error": "These weren't themselves checked against measurements. In 356 oxide cells both constants were a median 2% above those of a method in VASP, whose static constant erred by about 25% against measured oxides. That one was 1.6 to 1.8 times too high for five of nine films with much La or Zr, and only 0.4 to 0.6 of the four highest measured constants, those of Nb₂O₅, SrTa₂O₆, LaLuO₃ and a bismuth borate.", "electronic_dielectric_constant": 2.88, "static_dielectric_constant": 9.59, "mean_born_charges_e": {"Al": 2.78, "La": 3.92, "O": -1.85, "Si": 3.15}}, "run_times": ["r²SCAN+rVV10 relaxation, perturbation theory with a field and Allen–Feldman sums in our DFT code (98 atoms): 339 s on 16 vCPUs (AMD EPYC)."]}